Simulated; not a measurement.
{"formula": "LiW6CCl18", "space_group": "P1", "property": "band gap and magnetic moments under pressure", "method": {"name": "r²SCAN+U (U = 3 eV on W), from cells of slightly less and more volume with the shape and atoms relaxed, at 0 K", "program": "dft", "known_error": "In our tests of r²SCAN on nine mostly stiff crystals without moments, the gap's dE/d ln V was on average 1.0 eV from the measured one and its dE/dP 7 meV per GPa, though a soft crystal's error per GPa can be many times that, and those tests say nothing of a magnet's slopes."}, "notes": ["The slopes leave out spin–orbit coupling, which can change them.", "The remaining notes are on the crystal's structure and ground state.", "A non-collinear magnetic order, of which none was calculated, may be lower.", "The gap in r²SCAN+U may be too narrow, but a U on Mo or W can also open a gap in a crystal that is really a metal.", "The magnetic orders were compared without spin–orbit coupling, which is strong on W, and can change which is lowest.", "r²SCAN+U can choose the wrong magnetic order, or give one to a crystal that really has none.", "With a U, an order of the d orbitals can distort a crystal far more than it really does."], "caution": "Some of these results are doubtful; see the notes after them.", "values": {"gap_slope_with_pressure_meV_per_GPa": -26.3, "gap_slope_with_log_volume_eV": 0.31, "least_direct_gap_slope_with_log_volume_eV": 0.43, "log_moment_slope_with_log_volume": 0.26, "hydrostatic_bulk_modulus_GPa": 11.6}, "structure": {"cell": {"a": 9.241, "b": 9.25, "c": 17.337, "alpha": 90.3, "beta": 90.19, "gamma": 119.74}, "sites": [["Li", "1a", 0, 0, 0], ["Li", "1a", 0.005, 0.9955, 0.5002], ["W", "1a", 0.1595, 0.4339, 0.8352], ["W", "1a", 0.1592, 0.4412, 0.6676], ["W", "1a", 0.2774, 0.8051, 0.8332], ["W", "1a", 0.2809, 0.8133, 0.6654], ["W", "1a", 0.4516, 0.2728, 0.3359], ["W", "1a", 0.4555, 0.2677, 0.168], ["W", "1a", 0.5286, 0.6804, 0.8344], ["W", "1a", 0.5324, 0.6963, 0.6669], ["W", "1a", 0.702, 0.1498, 0.3325], ["W", "1a", 0.7084, 0.1484, 0.1647], ["W", "1a", 0.8187, 0.523, 0.3351], ["W", "1a", 0.8298, 0.5177, 0.1676], ["C", "1a", 0.3322, 0.6473, 0.7506], ["C", "1a", 0.6682, 0.3222, 0.2506], ["Cl", "1a", 0.0086, 0.7631, 0.408], ["Cl", "1a", 0.0221, 0.7544, 0.0964], ["Cl", "1a", 0.0518, 0.7744, 0.7496], ["Cl", "1a", 0.0603, 0.5797, 0.2549], ["Cl", "1a", 0.0869, 0.5975, 0.5784], ["Cl", "1a", 0.0889, 0.596, 0.9221], ["Cl", "1a", 0.195, 0.2444, 0.7488], ["Cl", "1a", 0.2111, 0.2239, 0.41], ["Cl", "1a", 0.2139, 0.2192, 0.0943], ["Cl", "1a", 0.2275, 0.9965, 0.907], ["Cl", "1a", 0.2301, 0.0036, 0.5913], ["Cl", "1a", 0.2621, 0.0436, 0.2507], ["Cl", "1a", 0.3734, 0.4658, 0.5802], ["Cl", "1a", 0.3742, 0.4537, 0.9223], ["Cl", "1a", 0.3935, 0.4484, 0.2501], ["Cl", "1a", 0.4568, 0.0463, 0.7521], ["Cl", "1a", 0.4747, 0.0795, 0.4217], ["Cl", "1a", 0.4755, 0.0778, 0.0776], ["Cl", "1a", 0.5069, 0.872, 0.9212], ["Cl", "1a", 0.5115, 0.8848, 0.5786], ["Cl", "1a", 0.5289, 0.913, 0.2483], ["Cl", "1a", 0.5915, 0.5124, 0.7472], ["Cl", "1a", 0.6101, 0.5043, 0.4237], ["Cl", "1a", 0.6161, 0.4963, 0.0811], ["Cl", "1a", 0.7225, 0.914, 0.7542], ["Cl", "1a", 0.7503, 0.9583, 0.406], ["Cl", "1a", 0.7549, 0.9549, 0.0892], ["Cl", "1a", 0.767, 0.7251, 0.9072], ["Cl", "1a", 0.7723, 0.7473, 0.5949], ["Cl", "1a", 0.7901, 0.7129, 0.249], ["Cl", "1a", 0.8908, 0.3642, 0.4209], ["Cl", "1a", 0.9011, 0.3617, 0.0788], ["Cl", "1a", 0.9228, 0.3784, 0.7507], ["Cl", "1a", 0.9334, 0.1836, 0.251], ["Cl", "1a", 0.9661, 0.1953, 0.9092], ["Cl", "1a", 0.9658, 0.2019, 0.593]], "relaxed_in": "r²SCAN+U (U = 3 eV on W)", "starting_structure": "a calculated one from the Materials Project"}, "ground_state": {"method": "r²SCAN+U", "program": "dft", "energy_above_hull_meV_per_atom": 180, "band_gap_eV": 1.33, "band_gap_with_spin_orbit_eV": 1.28, "magnetic_order": "ferrimagnetic", "kind_of_order_is_decided_in_this_method": false}, "notes_on_the_results": {"notes": ["With 2% less and more volume (steps of 0.02 in ln V), and the shape and atoms relaxed, in the same magnetic order, the pressure changes by +0.26 and −0.20 GPa, which is a bulk modulus of 11.6 GPa. Each 1% of volume changes a by 0.38%, b by 0.41% and c by 0.18%, and the angles too.", "The r²SCAN+U gap changes by −6 meV when squeezed and by +6 meV when stretched, so dE/d ln V is 0.31 eV and dE/dP is −26.3 meV per GPa.", "The least direct gap changes by −7 meV when squeezed and by +10 meV when stretched, so its dE/d ln V is 0.43 eV and its dE/dP is −36.8 meV per GPa.", "The integral of the spin density's size, which is 0.51 μB per atom, changes by −0.57% when squeezed and by +0.48% when stretched, so d ln m/d ln V is 0.26.", "A slope of under 1 eV in the volume is within the method's error, so even its sign is unsure.", "The remaining notes are on the crystal's structure and ground state.", "The crystal's relaxation began in space group P6_3/m with 52 atoms in the primitive cell, and didn't keep that symmetry.", "The lowest calculated mixture of competing phases rests on the fitted energy of W, with which that metal's compounds are usually off by 0.1 eV for each of its atoms, and seldom by over 0.3. Alloys and other metal-rich compounds of W are left out in r²SCAN+U, and one of them might lower the mixture.", "The magnetic order is undecided, since the lowest states are too close to rank with confidence. Its opposed W moments are equal, as in an antiferromagnet, and it counts as ferrimagnetic only because no symmetry relates their sites.", "A U works against bonds between atoms of Mo or W, and favours moments in their place. In this crystal, atoms of Mo or W have moments, and their polyhedra share edges or faces. Not all such neighbours really bond. But if these do, their moments, their couplings and the gap may be false, and a form with shorter bonds may be more stable."]}, "run_times": {"this_property": ["r²SCAN+U relaxation in a fixed cell, 11 runs (52 atoms, 32 k-points, spin-polarised): from 4.3 min (5 steps) to 21 min (9 steps) on 16 vCPUs, summing to 1.9 h.", "r²SCAN+U single point with band energies, 3 runs (52 atoms, 32 k-points, spin-polarised): from 2.2 min to 4.2 min (both of those: bands at 31 k-points) on 16 vCPUs, summing to 9.3 min.", "Together these used 33 vCPU-hours."]}}